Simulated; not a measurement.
{"subject": "Diffusion of one Ru adatom on two layers of pseudomorphic Co on Rh(111)", "series": ["Adatoms on two layers of pseudomorphic Co on Rh(111), in which the adatom changes", "Ru adatoms on Rh(111), with a pseudomorphic cap beneath them, in which the cap changes"], "method": {"PBEsol": "Plane-wave PAW in the DFT code, with a cutoff of 420 eV (the middle of a smooth one), 3 × 3 k-points centred on Γ, Gaussian smearing of 0.15 eV extrapolated to zero, and a dipole correction. Spin is collinear, with a free moment. Each site and saddle is converged to 0.03 eV/Å on DFT's own forces, and each saddle's DFT curvature along its path is negative or nearly zero, unless a doubt says otherwise. Forces had an SCF tolerance of 1e-6 eV an atom, which is looser than the default. Each energy had the default, and the program's search for lower electronic states. In a magnetic slab that search keeps the order of the slab's moments.", "r²SCAN+rVV10": "Converged in the same way at its own lattice constant (+0.2%), with a cutoff of 510 eV. PBEsol's points didn't give its barriers, so it had a search of its own, from those paths.", "RPBE": "Converged in the same way at its own lattice constant (+1.9%), with a cutoff of 420 eV. Its points began at PBEsol's, and it had no search of its own for other sites or paths.", "search": "The learned potential PET-OMat-S v1.0.0, corrected to this case's 62 PBEsol points, proposed the structures. From 10 unlike places it found 2 sites and traced 3 paths between sites, and 4 exchanges with one surface atom, of which DFT followed the lowest if it came within about 0.6 eV of the hops. Every energy here is DFT's, but which sites a saddle joins, and the stability of each point in other directions, rest on that corrected potential.", "left_out": "The energies have no zero-point or thermal part, and no spin–orbit coupling. The cell is neutral, and the surface has no defects but those named."}, "known_errors": ["No measurement on a strained, capped, alloyed or partly covered metal was compared. Against 87 measured barriers on flat faces, mostly of metals, r²SCAN+rVV10's median error is 26% (0.08 eV), more often too high than too low, which misses our mark of 20%. Between cases that share an adatom or a substrate and differ by over 0.1 eV, it has the right order in 169 of 186 pairs, with a mean error of 47% of the mean difference. The measurements have errors too, and those of different laboratories sometimes differ severalfold. On the 67 that all three have, the median errors are 25% in r²SCAN+rVV10, 26% in PBEsol and 19% in RPBE.", "Against 26 measured adsorption energies of metal atoms, nearly all on metals, r²SCAN+rVV10's median error is 26% (0.53 eV; always guessing the measured median gives 15%), and it binds too strongly in 21. That misses our mark of 10%.", "A harder search from other starts, begun on another potential, was made for 24 random cases of this sort. It changed none of 31 barriers by over 0.03 eV, and 2 more had a value in only one of the searches. Rearranged structures are only met by chance, and it met one over 0.1 eV below the usual search's lowest in 1 of those cases. In one its lowest site was 1.6 eV (20%) higher.", "In 15 random cases on flat metals, two more layers with a finer k-mesh and more vacuum changed barriers by a mean of 0.01 eV (2% of their mean size) and at most 0.03 eV, and adsorption energies by a mean of 0.04 eV (1% or less of their mean size) and at most 0.14 eV. In 1 case the larger cell gave no barrier. In one more the two cells' lowest sites were unlike structures, 2.8 eV apart.", "In 11 random cases on flat metals, a wider cell changed barriers by a mean of 0.01 eV (3% of their mean size) and at most 0.07 eV, and adsorption energies by a mean of 0.04 eV (1% of their mean size) and at most 0.11 eV. In one more the two cells' lowest sites were unlike structures, 1.1 eV apart."], "meanings": "An adsorption energy is from the clean slab and the free atom, and is negative where the atom binds. A barrier for hopping is the highest saddle on the lowest route that was found from the adatom's lowest site to a copy of it, less that site's energy. A structure counts as rearranged, and not as a site, if an atom of the slab has left its place, or if the adatom lies over 2 Å below where it would touch the slab from above (by covalent radii). In an exchange the adatom takes a surface atom's place, and that atom becomes the adatom. Its barrier also counts from the lowest site.", "doubts": ["Some of these results are doubtful; see the notes after them."], "energies_eV": {"barrier for hopping, in the easiest direction": {"PBEsol": 0.564, "r²SCAN+rVV10": 0.355, "RPBE": 0.251}, "barrier for exchange with a surface atom": {"PBEsol": 0.372, "RPBE": 0.506}, "adsorption energy": {"PBEsol": -6.096, "r²SCAN+rVV10": -5.386, "RPBE": -4.478}}, "not_found": ["r²SCAN+rVV10 has no barrier for exchange with a surface atom, as it didn't converge on a saddle at the top of the path."], "agreement_between_methods": ["The barrier for hopping spans 0.313 eV among these 3 methods, or 80% of their mean size.", "The adsorption energy spans 1.618 eV among these 3 methods, or 30% of their mean size.", "The separate search in r²SCAN+rVV10 found the directions unlike, with a barrier of 0.392 eV in any but the easiest.", "Of the easiest hop and exchange, the easiest hop is lower in RPBE, while exchange is lower in PBEsol.", "They agree on the sign of each energy that more than one of them gives."], "rates_per_second": {"about": "At 25, 100, 250 and 400 °C, for crossing one copy of that saddle from the site that its barrier counts from, by transition-state theory with no tunnelling or recrossing. Every method takes PBEsol's prefactors, which treat the adatom alone, on a held slab, as a quantum harmonic oscillator. The prefactors haven't been checked against measurements, and an error of 0.1 eV in a barrier changes a rate 49-fold at 25 °C and 5.6-fold at 400 °C.", "hopping, in the easiest direction": {"prefactor": "3.9e12, 3.8e12, 3.8e12, 3.8e12 (from vibrations of 3.7, 4.3 and 4.4 THz at the site, and 3.5 and 5.3 THz across the saddle)", "PBEsol": "1.1e3, 9.3e4, 1.4e7, 2.3e8", "r²SCAN+rVV10": "3.8e6, 6.2e7, 1.5e9, 8.4e9", "RPBE": "2.2e8, 1.6e9, 1.5e10, 5.0e10", "fastest_over_slowest": "2.0e5, 1.7e4, 1.0e3, 2.2e2"}, "exchange with a surface atom": {"prefactor": "3.9e12, 3.8e12, 3.8e12, 3.8e12 (assumed to be that for hopping in the easiest direction, so these rates may be tenfold off or more)", "PBEsol": "2.0e6, 3.6e7, 1.0e9, 6.3e9", "RPBE": "1.1e4, 5.6e5, 5.1e7, 6.2e8", "fastest_over_slowest": "1.8e2, 65, 20, 10"}}, "routes_in_PBEsol": {"barrier for hopping, in the easiest direction": "Routes of this height span the whole plane. On the corrected potential one of them has 2 moves, of 2.7 and 2.7 Å, and advances by (1.3, -2.3) Å.", "barrier for exchange with a surface atom": "On the corrected potential the Co atom that is pushed out ends 2.9 Å from where the adatom was."}, "sites_and_saddles_in_PBEsol": {"lowest site": {"place": "an hcp hollow (above an atom of the second layer)", "nearest_neighbours_A": "1 Co at 2.26, 2 Co at 2.27, 1 Co at 2.51", "height_over_the_clean_slab's_outermost_atom_A": 0.85, "most_displaced_atom_of_the_slab": "Co, by 0.54 Å", "adatom's_Bader_charge_e": -0.19, "adatom's_Hirshfeld_moment_muB_along_the_top_layer's": 0.94, "change_in_the_work_function_eV": 0.06, "atoms_around_the_adatom_A": "Ru 0.00 0.00 0.00; Co 1.80 1.04 -0.90; Co 0.00 -2.08 -0.90; Co -1.80 1.04 -0.90; Co 0.00 0.00 -2.51; Co 2.66 -1.54 -0.81; Co -2.67 -1.54 -0.81; Co 0.00 3.08 -0.81; Co 2.74 -0.10 -2.68; Co 1.45 -2.33 -2.68; Co 1.29 2.43 -2.68; Co -1.29 2.43 -2.68; Co -1.46 -2.33 -2.68; Co -2.75 -0.10 -2.68"}, "saddle of the hop": {"energy_over_the_lowest_site_eV": 0.564, "place": "0.2 Å from an fcc hollow (above no atom of the second layer)", "nearest_neighbours_A": "1 Co at 2.26, 2 Co at 2.36", "height_over_the_clean_slab's_outermost_atom_A": 1.58, "most_displaced_atom_of_the_slab": "Co, by 0.26 Å", "adatom's_Bader_charge_e": -0.17, "adatom's_Hirshfeld_moment_muB_along_the_top_layer's": 1.87, "change_in_the_work_function_eV": -0.19, "adatom's_rough_share_of_the_motion_along_the_path": 0.56, "atoms_around_the_adatom_A": "Ru 0.00 0.00 0.00; Co 0.00 1.57 -1.63; Co 1.37 -1.14 -1.54; Co -1.37 -1.15 -1.54; Co 2.59 1.27 -1.53; Co -2.60 1.27 -1.53; Co 1.33 0.50 -3.36; Co -1.33 0.50 -3.36; Co 0.00 -3.35 -1.57; Co 0.00 -1.79 -3.39"}, "saddle of the exchange": {"energy_over_the_lowest_site_eV": 0.372, "nearest_neighbours_A": "1 Co at 2.25, 1 Co at 2.34, 1 Co at 2.36, 1 Co at 2.41, 1 Co at 2.65, 2 Co at 2.67", "height_over_the_clean_slab's_outermost_atom_A": 0.2, "most_displaced_atom_of_the_slab": "Co, by 1.75 Å, with its neighbours 1 Co at 2.17, 1 Co at 2.23, 1 Ru at 2.25, 1 Co at 2.36, 1 Co at 2.38 Å", "adatom's_Bader_charge_e": -0.28, "adatom's_Hirshfeld_moment_muB_along_the_top_layer's": 0.73, "change_in_the_work_function_eV": 0.23, "adatom's_rough_share_of_the_motion_along_the_path": 0.03, "atoms_around_the_adatom_A": "Ru 0.00 0.00 0.00; Co -0.25 -2.23 -0.10; Co 0.07 1.14 -2.05; Co 1.65 1.68 -0.21; Co -1.39 1.96 -0.18; Co 1.37 -1.27 -1.89; Co -1.30 -1.24 -1.97; Co -2.63 -0.44 -0.15; Co 2.84 -0.53 -0.16; Co -2.56 1.02 -2.02; Co 1.86 -2.92 -0.13; Co 2.86 0.98 -2.02; Co 1.34 3.31 -2.05; Co -1.26 3.35 -2.06; Co 0.20 -3.65 -1.95; Co -0.10 4.17 -0.19"}, "end of the exchange": {"nearest_neighbours_A": "1 Co at 2.30, 2 Co at 2.42, 2 Co at 2.48, 1 Co at 2.57, 2 Co at 2.74", "height_over_the_clean_slab's_outermost_atom_A": 0.04, "most_displaced_atom_of_the_slab": "Co, by 2.03 Å, with its neighbours 2 Co at 2.18, 1 Ru at 2.30 Å", "place": "in the place of the atom that it pushed out", "adatom's_Bader_charge_e": -0.31, "adatom's_Hirshfeld_moment_muB_along_the_top_layer's": 0.71, "change_in_the_work_function_eV": 0.09, "atoms_around_the_adatom_A": "Ru 0.00 0.00 0.00; Co -1.82 -1.06 0.92; Co 1.14 -1.03 -1.87; Co -0.33 1.50 -1.87; Co 1.09 2.22 -0.02; Co 2.47 -0.16 -0.02; Co -1.67 -0.97 -1.69; Co 1.10 -2.51 0.00; Co -1.63 2.21 0.00; Co 2.39 1.38 -1.83; Co -3.37 0.09 -0.10; Co -1.61 -2.98 -0.10; Co -0.15 -3.26 -1.87; Co -2.90 1.50 -1.87; Rh 1.05 0.61 -3.91"}, "other site 1": {"energy_over_the_lowest_site_eV": 0.0, "place": "an hcp hollow (above an atom of the second layer)", "nearest_neighbours_A": "2 Co at 2.26, 1 Co at 2.27, 1 Co at 2.51", "height_over_the_clean_slab's_outermost_atom_A": 0.85, "most_displaced_atom_of_the_slab": "Co, by 0.54 Å", "adatom's_Bader_charge_e": -0.19, "adatom's_Hirshfeld_moment_muB_along_the_top_layer's": 0.94, "change_in_the_work_function_eV": 0.06, "atoms_around_the_adatom_A": "Ru 0.00 0.00 0.00; Co 0.00 -2.08 -0.91; Co -1.80 1.04 -0.91; Co 1.80 1.04 -0.90; Co 0.01 0.00 -2.51; Co -2.66 -1.54 -0.81; Co 0.01 3.08 -0.81; Co 2.67 -1.54 -0.81; Co -2.74 -0.10 -2.68; Co -1.45 -2.33 -2.68; Co -1.28 2.43 -2.68; Co 1.46 -2.33 -2.68; Co 1.29 2.43 -2.68; Co 2.75 -0.09 -2.68"}}, "in_the_other_searches": {"r²SCAN+rVV10": {"lowest site": {"nearest_neighbours_A": "1 Co at 2.28, 1 Co at 2.37, 1 Co at 2.38", "size_of_the_adatom's_moment_muB": 2.05}, "saddle of the easiest hop": {"place": "0.3 Å from an fcc hollow (above no atom of the second layer)", "nearest_neighbours_A": "1 Co at 2.27, 1 Co at 2.36, 1 Co at 2.41", "size_of_the_adatom's_moment_muB": 2.14}}}, "clean_surface": {"work_function_eV": {"PBEsol": 4.7, "r²SCAN+rVV10": 4.44, "RPBE": 4.33}, "top_layer's_d_band_centre_from_the_Fermi_level_eV": {"PBEsol": {"Co": -1.29}}, "largest_Hirshfeld_moment_of_an_atom_muB": {"PBEsol": 1.82, "r²SCAN+rVV10": 1.99, "RPBE": 1.86}}, "free_atom": {"moment_muB": {"PBEsol": 4.0, "r²SCAN+rVV10": 4.0, "RPBE": 4.0}}, "notes_on_the_results": {"doubts": ["The search in r²SCAN+rVV10 ended with a site or path that DFT hadn't converged and that might change a barrier.", "The separate search in r²SCAN+rVV10 gave a lower barrier for hopping in the easiest direction. Its saddle isn't quite PBEsol's, so the difference may be a missed path's, and not the functional's.", "At the lowest site the atom lies at least partly within the top layer, so it is no ordinary adatom, and a hop's barrier includes its climb out.", "The methods give the adatom unlike spins at its lowest site, with 0.9 μB in PBEsol, 2.0 μB in r²SCAN+rVV10 and 1.7 μB in RPBE."]}, "run_times": ["r²SCAN+rVV10 relaxation of a bulk metal in the DFT code (1 atoms): 9 s on 8 vCPUs (AMD EPYC).", "r²SCAN+rVV10 relaxation of a clean slab (80 atoms): 4,123 s on 16 vCPUs (Intel Xeon).", "PBEsol relaxation of a bulk metal in the DFT code (1 atoms): 8 s on 8 vCPUs (AMD EPYC).", "PBEsol relaxation of a clean slab, 2 runs (80 atoms): 72 to 281 s each on 16 vCPUs (AMD EPYC).", "search for sites and paths on the learned potential PET-OMat-S v1.0.0 (81 atoms): 255 s on 8 vCPUs (AMD EPYC).", "PBEsol single points that steer the search in the DFT code, 11 runs (81 atoms): 164 to 1,361 s each on 16 vCPUs (AMD EPYC, AMD EPYC 9755, Intel Xeon).", "search for sites and paths on the learned potential PET-OMat-S v1.0.0, corrected to the DFT points so far, 30 runs (81 atoms): 217 to 3,969 s each on 8 vCPUs (AMD EPYC, Intel Xeon).", "PBEsol points that settle a minimum, and its search for lower states, in the DFT code, 4 runs (81 atoms): 462 to 1,033 s each on 16 vCPUs (AMD EPYC, Intel Xeon).", "PBEsol points that settle a saddle, and its search for lower states, in the DFT code, 7 runs (81 atoms): 511 to 1,035 s each on 16 vCPUs (AMD EPYC, Intel Xeon, Intel Xeon 6975P-C).", "PBEsol single point of a clean slab, with the search for lower states, in the DFT code (80 atoms): 260 s on 16 vCPUs (AMD EPYC).", "PBEsol states of a free atom in the DFT code (1 atoms): 14 s on 8 vCPUs (AMD EPYC).", "PBEsol single points for the adatom's vibrations in the DFT code, 3 runs (81 atoms): 413 to 511 s each on 16 vCPUs (AMD EPYC).", "r²SCAN+rVV10 single point of a clean slab, with the search for lower states, in the DFT code (80 atoms): 546 s on 16 vCPUs (AMD EPYC).", "r²SCAN+rVV10 states of a free atom in the DFT code (1 atoms): 43 s on 8 vCPUs (AMD EPYC).", "r²SCAN+rVV10 points that settle a minimum, and its search for lower states, in the DFT code, 3 runs (81 atoms): 2,204 to 4,448 s each on 16 vCPUs (AMD EPYC, Intel Xeon).", "r²SCAN+rVV10 points that settle a saddle, and its search for lower states, in the DFT code, 4 runs (81 atoms): 4,693 to 17,333 s each on 16 vCPUs (Intel Xeon, Intel Xeon 6975P-C).", "r²SCAN+rVV10 single points that steer the search in the DFT code, 11 runs (81 atoms): 1,122 to 2,847 s each on 16 vCPUs (AMD EPYC, AMD EPYC 9755, Intel Xeon, Intel Xeon 6975P-C).", "search for sites and paths on the learned potential PET-OMat-S v1.0.0, corrected to the DFT points so far, 19 runs (81 atoms): 337 to 1,336 s each on 16 vCPUs (AMD EPYC, Intel Xeon).", "r²SCAN+rVV10 points that settle a saddle, and its search for lower states, in the DFT code, 40 runs (81 atoms): 73 to 437 s each on one H100.", "r²SCAN+rVV10 single points that steer the search in the DFT code, 40 runs (81 atoms): 26 to 72 s each on one H100.", "r²SCAN+rVV10 points that settle a minimum, and its search for lower states, in the DFT code, 20 runs (81 atoms): 70 to 185 s each on one H100.", "RPBE relaxation of a bulk metal in the DFT code (1 atoms): 8 s on 8 vCPUs (AMD EPYC).", "RPBE relaxation of a clean slab, 2 runs (80 atoms): 80 to 315 s each on 16 vCPUs (AMD EPYC).", "RPBE single point of a clean slab, with the search for lower states, in the DFT code (80 atoms): 372 s on 16 vCPUs (Intel Xeon).", "RPBE states of a free atom in the DFT code (1 atoms): 16 s on 8 vCPUs (AMD EPYC).", "RPBE points that settle a minimum, and its search for lower states, in the DFT code (81 atoms): 936 s on 16 vCPUs (Intel Xeon).", "RPBE points that settle a saddle, and its search for lower states, in the DFT code, 3 runs (81 atoms): 693 to 1,561 s each on 16 vCPUs (AMD EPYC, Intel Xeon 6975P-C).", "PBEsol points that settle a saddle, and its search for lower states, in the DFT code, 3 runs (81 atoms): 44 to 56 s each on one H100.", "PBEsol single points for the adatom's vibrations in the DFT code (81 atoms): 33 s on one H100.", "RPBE points that settle a minimum, and its search for lower states, in the DFT code, 2 runs (81 atoms): 42 to 67 s each on one H100.", "RPBE points that settle a saddle, and its search for lower states, in the DFT code (81 atoms): 49 s on one H100.", "PBEsol points that settle a minimum, and its search for lower states, in the DFT code (81 atoms): 58 s on one H100."]}